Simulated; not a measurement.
{"formula": "Y2P4O13", "space_group": "C222_1", "property": "vacancy", "of": {"defect": "O vacancy", "site": ["O", "4b", 0, 0.4109, 0.25], "charge": 0}, "method": {"name": "r²SCAN supercell, relaxed in a fixed cell", "program": "dft", "known_error": "In 25 pure metals the vacancy's energy was 0.3 eV from the measured one on average and up to 1.1 eV off, and O's in twelve oxides 0.8 eV and up to 1.9; no alloy or metallic compound was checked, and of magnetic compounds only two oxides, whose O vacancies were 0.3 and 0.9 eV too high."}, "notes": ["It is in a supercell of 114 atoms that repeats every 11.1 Å.", "In the compound the chemical potential of O is at most its element's, and wherever it is lower, the vacancy costs less by as much.", "Only the neutral defect was calculated, though in a crystal with a gap a charged one may cost less.", "An element's sites are numbered in the order in which the structure lists them.", "The remaining notes are on the crystal's structure and ground state.", "The gap in r²SCAN is typically 20 to 30% too narrow, by our tests."], "caution": "The crystal's structure or ground state is in some doubt; see the notes after the results.", "values": {"formation_energy_with_its_atom_put_in_its_element_eV": 3.52, "the_same_with_no_atom_moved_eV": 5.42, "element_as": "O₂ molecules", "change_of_net_moment_muB": 0.0}, "structure": {"cell": {"a": 7.041, "b": 17.35, "c": 8.588}, "sites": [["Y", "8c", 0.2502, 0.1465, 0.1467], ["P", "8c", 0.2138, 0.4359, 0.2737], ["P", "8c", 0.2407, 0.1594, 0.5008], ["O", "4b", 0, 0.4109, 0.25], ["O", "8c", 0.0789, 0.3518, 0.9032], ["O", "8c", 0.0787, 0.1574, 0.3828], ["O", "8c", 0.2044, 0.0837, 0.6062], ["O", "8c", 0.2092, 0.1162, 0.8962], ["O", "8c", 0.2336, 0.4797, 0.7017], ["O", "8c", 0.244, 0.2278, 0.6067]], "relaxed_in": "r²SCAN", "starting_structure": "a calculated one from the Materials Project"}, "ground_state": {"method": "r²SCAN", "program": "dft", "energy_above_hull_meV_per_atom": 7, "magnetic_order": "none"}, "notes_on_the_results": {"notes": ["Of the sites that DFT relaxed, the cheapest is O1.", "Relaxing moves the nearest atoms: 2 P by 0.37 Å inwards. The distances that shorten by 0.4 Å or more, to under 3.6 Å, are 1 P–P from 3.04 to 2.23 Å, 2 O–P from 3.75 to 3.02 Å, 2 O–P from 3.53 to 3.06 Å, 2 O–P from 3.95 to 3.10 Å, 2 O–P from 4.04 to 3.45 Å and 2 O–O from 4.17 to 3.23 Å.", "The crystal's gap in r²SCAN is 6.43 eV, and the vacancy leaves no level deep in it, and no free electrons or holes. Its filled levels lie in the valence band or near it, so any electrons that it frees lie that low, which doesn't rule out a deep donor.", "A learned potential (PET-OMat) gave DFT its first guesses, and found no other low minimum by pushing the atoms around this vacancy. From the undistorted crystal, DFT reached the same energy. Also relaxed: O4 from the undistorted crystal, 0.92 eV higher (its largest move is O's 0.56 Å and its shortest new contact is P–P at 2.32 Å); O6 from its first guess, 0.97 eV higher (its largest move is O's 1.08 Å, its shortest new contact is O–O at 3.21 Å and its highest filled level lies about 0.9 eV above the valence band); O4 from its first guess, 0.99 eV higher (its largest move is O's 1.04 Å and its shortest new contact is P–P at 2.34 Å); O6 from the undistorted crystal, 1.01 eV higher; O7 from its first guess, 1.15 eV higher; O7 from the undistorted crystal, 1.18 eV higher; O2, 1.61 eV higher. Further sites were relaxed only with that potential, which puts O3 higher, though it can misrank them, but can't rule out O5.", "The remaining notes are on the crystal's structure and ground state.", "Learned potentials relaxed some other structures of this formula and put them higher, and DFT didn't calculate them, so one may still be lower."]}, "run_times": {"this_property": ["The learned potential PET-OMat, relaxations of a supercell with a vacancy (113 atoms, 7 defect positions): 5.3 min on 16 vCPUs (AMD EPYC).", "r²SCAN relaxation in a fixed cell, 11 runs (4 k-points): from 23 s (113 atoms, 6 steps) to 1.8 min (113 atoms, 9 steps) on 16 vCPUs (Intel Xeon), summing to 12 min.", "r²SCAN single point, 26 runs (113 atoms): from 18 s (4 k-points) to 87 s (4 k-points, spin-polarised) on 16 vCPUs, summing to 21 min.", "r²SCAN single point, 2 runs (38 atoms): 34 s (12 k-points) and 63 s (36 k-points) on 4 vCPUs (Intel Xeon).", "Together these used 10 vCPU-hours.", "Its runs, timed or not, include those on the perfect crystal, but not any shared ones behind its element's energy."]}}